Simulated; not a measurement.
{"formula": "CaMg2Au2Al2", "space_group": "R-3m", "property": "optical response and colour of a metal", "method": {"name": "r²SCAN", "program": "dft", "known_error": "In our tests on 21 metals, its reflectance near 633 nm missed the measured one by 4 percentage points in the median, but by 19 to 28 in copper, TiN and AuAl₂, and in an earlier test by 38 in VN."}, "notes": ["The spectrum is that of independent particles, without local fields or spin–orbit coupling. The free electrons' damping isn't calculated, but taken as 0.1 eV. The transitions between bands are smeared by 0.1 eV, and their lifetimes, which would smooth peaks and dips, are left out.", "A reflectance is a flat surface's at normal incidence, and the colour is that of its mirror reflection in daylight. They and ε are means over polarisations. The film is free-standing and has that mean ε, and the sunlight is AM1.5G. The sphere is far smaller than the wavelength, and a value for a range is a mean over photon energy. The dip is the lowest clear local minimum from 390 to 750 nm, and its place is only rough.", "r²SCAN puts the filled d bands of Au too high, so any transitions from them begin too low, in a true metal by some tenths of an eV.", "The lowest plasmon is taken as the first energy at which ε₁ rises through zero with an ε₂ under 2, or under 5 if that zero is sharp. The strongest peak of energy loss can lie far higher. Over 8 eV ε₁ often grazes zero, so the plasmon can be many eV wide, and another zero could have counted. Its energy hasn't been tested against measurement."], "structure": {"cell": {"a": 4.456, "c": 25.235}, "sites": [["Ca", "3a", 0, 0, 0], ["Mg", "6c", 0, 0, 0.1348], ["Au", "6c", 0, 0, 0.247], ["Al", "6c", 0, 0, 0.4144]], "relaxed_in": "r²SCAN", "starting_structure": "a calculated one from the Alexandria database"}, "values": {"unscreened_plasma_energy_of_free_electrons_eV": 5.88, "least_unscreened_plasma_energy_over_polarisations_eV": 5.17, "polarisation_of_plasmon_and_onset": "across c", "lowest_plasmon_eV": 12.32, "interband_onset_eV": null, "reflectance_percent": {"450 nm": 47, "550 nm": 38, "633 nm": 61, "650 nm": 63}, "permittivity_at_633_nm": {"ε1": -6.1, "ε2": 6.8}, "dip_in_reflectance": {"wavelength_nm": 540, "reflectance_percent": 36}, "interband_ε2": {"0.5 eV": 38, "0.75 eV": 36, "1 eV": 29, "1.25 eV": 18, "1.5 eV": 9.7, "2 eV": 6.3, "3 eV": 11, "5 eV": 5.8}, "plasmonic_quality_−ε1/ε2_at_633_nm": 0.89, "colour_CIELAB": {"L*": 73, "a*": 17, "b*": -1, "C*": 17}, "sunlight_absorbed_by_an_opaque_piece_percent": 34, "daylight_through_a_10_nm_film_percent": 49, "width_of_hyperbolic_range_eV": 0.0, "absorption_of_a_small_sphere_in_water_um2_per_um3": {"400 to 700 nm": 26, "700 to 1350 nm": 5.4}, "mean_interband_ε2_from_800_to_2500_nm": 26}, "ground_state": {"method": "r²SCAN", "program": "dft", "energy_above_hull_meV_per_atom": 27, "magnetic_order": "none"}, "notes_on_the_results": {"notes": ["The free electrons' plasma energy is 5.88 eV (6.2 across c and 5.2 along c). The plasmon is given for light polarised across c, where the crystal conducts best. That polarisation's ε₁ first rises through zero at 2.27 eV, but with an ε₂ of 5.6 that is too damped to count as a plasmon. The lowest zero that is sharp, or has little loss, is the plasmon at 12.32 eV.", "Up to 8 eV, the mean ε₂ of the transitions between bands has a local peak of 12 at 2.8 eV. For light polarised across c, the ε₂ of the transitions between bands is already over 1 at 0.3 eV, the lowest energy that is looked at, so no onset is given. A clear window, in which it stays under 1 just above the plasmon, is looked for only where the plasmon lies under 5 eV.", "At 633 nm, by axis, ε is −8.2 + 6.2i across c and −2.0 + 8.1i along c. Depending on the polarisation, it reflects 69% across c and 45% along c, a contrast of 25 points by the unrounded values.", "Between 0.5 and 5 eV, a small sphere of it in water absorbs with its most prominent peak at 2.16 eV, where its cross-section for each volume is 40 μm² per μm³ and ε is −3.3 + 4.8i for the polarisation that absorbs most. By 5 eV that cross-section has risen further, to 92. The sphere's plasmon needs ε₁ near −3.5 and a small ε₂.", "From 3.06 eV to 4.44 eV, ε₁ is negative for one polarisation and positive for another, and that is the widest of several such stretches. But to count as hyperbolic it has to be larger in size than ε₂ in both, and no such range is 0.05 eV wide. Within that stretch it comes nearest at 3.56 eV, where ε is −3.4 + 7.5i across c and 1.5 + 6.3i along c."]}, "run_times": {"this_property": ["r²SCAN single point with independent-particle optics (7 atoms, 400 k-points, 85 bands, k·p interpolation between the k-points): 54 s on 4 vCPUs (AMD EPYC)."]}}